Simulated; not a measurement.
{"formula": "BaNd2S4", "space_group": "Pnma", "property": "band gap under pressure", "method": {"name": "r²SCAN+rVV10, from cells of slightly less and more volume with the shape and atoms relaxed, at 0 K", "program": "our DFT code", "known_error": "In our tests of r²SCAN on nine mostly stiff crystals without moments, the gap's dE/d ln V was on average 1.0 eV from the measured one and its dE/dP 7 meV per GPa, though a soft crystal's error per GPa can be many times that; none of those tests used our PAW files with 4f in the core."}, "notes": ["The remaining notes are on the crystal's structure and ground state.", "Nd is calculated as trivalent, with its 4f electrons held in the core, so their moment and levels are left out. Its PAW file is pslibrary's, regenerated with an added f projector that was set by agreement with VASP.", "The gap in r²SCAN+rVV10 is typically 20 to 30% too narrow, by our tests."], "caution": "The crystal's structure or ground state is in some doubt; see the notes after the results.", "values": {"gap_slope_with_pressure_meV_per_GPa": null, "gap_slope_with_log_volume_eV": null, "least_direct_gap_slope_with_log_volume_eV": null, "hydrostatic_bulk_modulus_GPa": null}, "structure": {"cell": {"a": 11.938, "b": 4.215, "c": 14.871}, "sites": [["Ba", "4c", 0.2596, 0.25, 0.1575], ["Nd", "4c", 0.0646, 0.25, 0.8911], ["Nd", "4c", 0.0999, 0.25, 0.3997], ["S", "4c", 0.0633, 0.25, 0.5849], ["S", "4c", 0.2776, 0.25, 0.817], ["S", "4c", 0.3544, 0.25, 0.5112], ["S", "4c", 0.4994, 0.25, 0.281]], "relaxed_in": "r²SCAN+rVV10", "starting_structure": "a calculated one from the Materials Project"}, "ground_state": {"method": "r²SCAN+rVV10", "program": "our DFT code", "energy_above_hull_meV_per_atom": 0, "band_gap_eV": 1.92, "magnetic_order_without_4f_moments": "none"}, "notes_on_the_results": {"notes": ["Under pressure the cell's shape doesn't follow smoothly, so the numbers that follow may be far off, and don't count as results. With 2% less and more volume (steps of 0.02 in ln V), and the shape and atoms relaxed, the pressure changes by +1.03 and −0.58 GPa, which is a bulk modulus of 40.3 GPa. Each 1% of volume changes a by 0.71%, b by 0.06% and c by 0.23%. The r²SCAN+rVV10 gap changes by −56 meV when squeezed and by +56 meV when stretched, so dE/d ln V is 2.82 eV and dE/dP is −69.9 meV per GPa. The gap stays direct, so the least direct gap has nearly the same slope.", "The remaining notes are on the crystal's structure and ground state.", "Learned potentials relaxed some other structures of this formula and put them higher, and DFT didn't calculate them, so one may still be lower."]}, "run_times": {"this_property": ["Our DFT code, r²SCAN+rVV10 relaxation in a fixed cell, 8 runs (28 atoms, 60 k-points): from 35 s (4 steps) to 75 s (6 steps) on 16 vCPUs (AMD EPYC), summing to 7.1 min.", "Our DFT code, r²SCAN+rVV10 single point with band energies, 3 runs (28 atoms, 12 k-points): from 15 s to 21 s (both of those: bands at 21 k-points) on 16 vCPUs (AMD EPYC), summing to 52 s.", "Together these used 2.1 vCPU-hours."]}}